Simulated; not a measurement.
{"reaction": "WF5(NCO) → WF5 + NCO", "what": "Loss of NCO from pentafluoro(isocyanato)tungsten as a radical, in the gas", "ligands": {"NCO": "isocyanato"}, "about": "Each species is calculated as one uncharged molecule in vacuum, in its lowest form found, whatever its form in a real solid, liquid or vapour. Molecules are chosen to fill series, and some have never been made.", "series": ["Loss of X from WF5X as a radical, in the gas"], "method": {"program": "The DFT code, in Gaussian basis sets, with all electrons and scalar relativity (X2C).", "structures": "Shapes, conformers and spins were searched with the learned potential OrbMol-v2. The lowest few of each spin were then relaxed in PBE0-D3(BJ), which also gave the harmonic vibrations. That used x2c-TZVPPall on C and H, and the energies' basis on other atoms.", "energies": "Single points on those structures, each with a search for lower electronic states, in x2c-TZVPPall (quadruple zeta from K on) with added diffuse functions, and with no counterpoise correction. Open shells are unrestricted, and so is a singlet where that lowers it. Each species has the spin that is lowest in ωB97M-V, which is the main method. ωB97M(2) is a double hybrid. Its second-order term can fail badly for a partly filled d shell, above all in the first row.", "CCSD(T)": "On restricted Hartree–Fock orbitals, in x2c-TZVPPall, plus MP2's change on going to x2c-QZVPPall with added diffuse functions. Hf to Hg instead have cc-pwCVTZ-PP and cc-pwCVQZ-PP, with core potentials. The valence is correlated, with any shells just under it, and the rest is frozen. It isn't extrapolated to a complete basis.", "thermal_terms": "An ideal gas at 1 bar, of rigid rotors with PBE0-D3(BJ)'s unscaled harmonic vibrations. The entropy of modes under about 100 cm⁻¹ is damped by Grimme's formula. Only one conformer counts, so entropies and free energies of floppy molecules are rough. All the methods share these terms, and the spin–orbit shift.", "charges_and_bond_orders": "Intrinsic charges and spin populations come from the DFT code's own form of intrinsic atomic orbitals, and bond orders are Wiberg–Mayer indices in similar orbitals.", "spin_orbit_coupling": "Its shift is that of self-consistent two-component PBE0, in a triple-zeta basis with spin–orbit core potentials on heavy atoms. A light degenerate radical has its first-order lowering instead, and a free F, Cl or Br atom has its hydride's shift plus that lowering (an atom's from the DFT code's built-in PBE atom)."}, "check_against_measurements": "This reaction counts as unchecked, as the check had too few cases like it. On 30 measured transition metals' bond enthalpies (nearly all to F, Cl or methyl, and none of them to Zr or Hf), ωB97M-V is off by a mean of 18 kJ/mol (4.8%), and passes the marks that were set beforehand.", "check_of_the_search": "Of 139 random reactions that were searched again, with 2.5 times the effort and other random starts, 0 of 263 species and 2 of 32 saddles came out over 4 kJ/mol lower. The largest fall in a barrier was 41 kJ/mol (13%). The reaction enthalpies moved by a mean of 0.1 kJ/mol (0.04%). That leaves out 1 whose repeat hadn't ended.", "products_less_reactants": {"enthalpy_at_298_K_kJ_per_mol": {"ωB97M-V": 341.2, "PBE0-D3(BJ)": 363.1, "r²SCAN-D4": 389.3, "ωB97M(2)": 364.9, "CCSD(T)": 358.5}, "agreement": "The 5 values agree on its sign. They span 48 kJ/mol, or 14% of ωB97M-V's.", "its_parts_kJ_per_mol": {"ωB97M-V electronic energy": 359.3, "spin–orbit shift": -8.5, "PBE0-D3(BJ) zero-point energy": -13.2, "heating to 298 K": 3.5}, "PBE0-D3(BJ)_entropy_at_298_K_J_per_mol_K": 195, "ωB97M-V_Gibbs_energy_at_1_bar_kJ_per_mol": {"298 K": 283, "500 K": 243, "700 K": 204}, "D3(BJ)_dispersion's_part_of_PBE0's_value_kJ_per_mol": 8.1}, "the_broken_bond_in_PBE0-D3(BJ)": {"ligand": "NCO", "distances_Å": {"W–N": 1.921}, "bond_order": 0.92, "relaxed_force_constant_N_per_m": 423, "ligand's_intrinsic_charge_e": -0.26, "ligand's_Bader_charge_e": -0.46, "electronic_energy_to_part_the_unrelaxed_fragments_kJ_per_mol": 480, "their_relaxation_afterwards_kJ_per_mol": {"the rest": -96, "the ligand": -2}}, "ceilings_on_the_rate": {"method": "A rough ceiling, as no path was searched: the equilibrium constant, times the rate at which the two products would rejoin if every collision of hard spheres 5 Å across did so, and at most kT/h. A barrier to rejoining, a change of spin or the need to line up makes the real rate lower, perhaps by powers of ten. It's the forward rate alone, in the high-pressure limit, so a small molecule at a reactor's pressure can be far slower, and a surface far faster. The rates aren't checked against measurements, and an error of 10 kJ/mol changes one 8-fold at 300 °C. The methods share their entropies, whose error can be tenfold too, and isn't in the spread.", "200 °C": {"log10_of_the_rate_per_s": {"ωB97M-V": -17.7, "PBE0-D3(BJ)": -20.1, "r²SCAN-D4": -23.0, "ωB97M(2)": -20.3, "CCSD(T)": -19.6}, "spread_across_methods_in_powers_of_ten": 5.3, "in_ωB97M-V": {"set_by": "the products' parting", "ΔH_kJ_per_mol": 340, "log10_of_the_prefactor_of_exp(−ΔH/RT)_per_s": 19.9}}, "300 °C": {"log10_of_the_rate_per_s": {"ωB97M-V": -11.1, "PBE0-D3(BJ)": -13.1, "r²SCAN-D4": -15.5, "ωB97M(2)": -13.3, "CCSD(T)": -12.7}, "spread_across_methods_in_powers_of_ten": 4.4, "in_ωB97M-V": {"set_by": "the products' parting", "ΔH_kJ_per_mol": 339, "log10_of_the_prefactor_of_exp(−ΔH/RT)_per_s": 19.8}}, "400 °C": {"log10_of_the_rate_per_s": {"ωB97M-V": -6.5, "PBE0-D3(BJ)": -8.2, "r²SCAN-D4": -10.3, "ωB97M(2)": -8.4, "CCSD(T)": -7.9}, "spread_across_methods_in_powers_of_ten": 3.7, "in_ωB97M-V": {"set_by": "the products' parting", "ΔH_kJ_per_mol": 339, "log10_of_the_prefactor_of_exp(−ΔH/RT)_per_s": 19.7}}}, "species": [{"species": "WF5(NCO)", "name": "pentafluoro(isocyanato)tungsten", "formula": "CF5NOW", "spin": "singlet", "starts_relaxed": {"by the learned potential": 24, "by DFT, until clearly higher": 1}, "in_PBE0-D3(BJ)": {"bonds_to_the_centre": [{"ligand": "F", "count": 5, "distances_Å": {"W–F": 1.838}, "bond_order": 0.8, "relaxed_force_constant_N_per_m": 489, "ligand's_intrinsic_charge_e": -0.42}, {"ligand": "NCO", "count": 1, "distances_Å": {"W–N": 1.921}, "bond_order": 0.92, "relaxed_force_constant_N_per_m": 423, "ligand's_intrinsic_charge_e": -0.26}], "angles_degrees": {"F–W–F": [89, 90, 178], "F–W–N": [91, 180]}, "centre's_charge_e": {"intrinsic": 2.37, "Bader": 3.48}, "dipole_moment_D": 1.56, "highest_filled_level_eV": -10.29, "orbital_gap_eV": 5.79, "zero_point_energy_kJ_per_mol": 67.8, "entropy_at_298_K_J_per_mol_K": 411, "strongest_harmonic_infrared_bands_[cm⁻¹,km/mol]": [[429, 141], [701, 557], [748, 137], [1501, 198], [2365, 2107]], "atoms_Å": "W 0.000 0.000 0.000; F 1.374 1.050 0.623; F 0.736 -1.428 0.900; F -1.343 -1.111 -0.585; F 1.012 -0.453 -1.466; F -0.981 0.393 1.504; O -1.710 3.318 -2.099; C -1.249 2.424 -1.533; N -0.767 1.490 -0.940"}}, {"species": "WF5", "name": "tungsten pentafluoride", "formula": "F5W", "spin": "doublet", "⟨S²⟩_in_ωB97M-V": 0.752, "starts_relaxed": {"by the learned potential": 16, "by DFT, until clearly higher": 5}, "in_PBE0-D3(BJ)": {"bonds_to_the_centre": [{"ligand": "F", "count": 2, "distances_Å": {"W–F": 1.826}, "bond_order": 0.88, "relaxed_force_constant_N_per_m": 272, "ligand's_intrinsic_charge_e": -0.42}, {"ligand": "F", "count": 2, "distances_Å": {"W–F": 1.882}, "bond_order": 0.73, "relaxed_force_constant_N_per_m": 450, "ligand's_intrinsic_charge_e": -0.5}, {"ligand": "F", "count": 1, "distances_Å": {"W–F": 1.805}, "bond_order": 0.89, "relaxed_force_constant_N_per_m": 545, "ligand's_intrinsic_charge_e": -0.4}], "angles_degrees": {"F–W–F": [90, 109, 125, 126, 179]}, "centre's_charge_e": {"intrinsic": 2.25, "Bader": 3.08}, "centre's_intrinsic_spin_population": 0.84, "dipole_moment_D": 0.73, "highest_filled_level_eV": -6.92, "orbital_gap_eV": 3.11, "zero_point_energy_kJ_per_mol": 27.9, "entropy_at_298_K_J_per_mol_K": 373, "strongest_harmonic_infrared_bands_[cm⁻¹,km/mol]": [[194, 22], [647, 177], [663, 285], [748, 157], [760, 21]], "atoms_Å": "W 0.000 0.000 0.000; F -0.777 -0.632 -1.526; F -0.736 -1.440 0.963; F 1.660 -0.736 0.181; F 0.746 1.425 -0.978; F -0.762 1.170 1.144"}}, {"species": "NCO", "name": "the neutral radical of the isocyanato ligand", "formula": "CNO", "smiles": "[N]=C=O", "spin": "doublet", "⟨S²⟩_in_ωB97M-V": 0.764}], "run_times": ["search over shapes, conformers and spins, with the learned potential OrbMol-v2, 3 runs (3 to 9 atoms): 10 to 78 s each on 4 vCPUs (AMD EPYC, Intel Xeon).", "PBE0-D3(BJ) relaxations and vibrations, in the DFT code (9 atoms): 605 s on 8 vCPUs (AMD EPYC).", "single points in four functionals, with PBE0's charges and bond orders, in the DFT code (9 atoms): 104 s on 8 vCPUs (AMD EPYC).", "PBE0-D3(BJ) relaxations and vibrations, in the DFT code, 2 runs (3 to 6 atoms): 67 to 1,628 s each on 4 vCPUs (AMD EPYC, Intel Xeon).", "single points in four functionals, with PBE0's charges and bond orders, in the DFT code, 2 runs (3 to 6 atoms): 20 to 118 s each on 4 vCPUs (AMD EPYC).", "PBE0 single points without and with spin–orbit coupling, in the DFT code, 3 runs (3 to 9 atoms): 14 to 35 s each on 4 vCPUs (AMD EPYC).", "CCSD(T) in a triple-zeta basis, and MP2 in a quadruple-zeta one, in the DFT code, 2 runs (6 to 9 atoms): 279 to 285 s each on 16 vCPUs (AMD EPYC).", "CCSD(T) in a triple-zeta basis, and MP2 in a quadruple-zeta one, in the DFT code (3 atoms): 20 s on 4 vCPUs (AMD EPYC).", "PBE0-D3(BJ) single points of the two unrelaxed fragments, in the DFT code (6 atoms): 21 s on 4 vCPUs (AMD EPYC)."]}